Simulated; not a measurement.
{"formula": "Y2MnCo2", "space_group": "Immm", "property": "orbital make-up of the electronic states", "method": {"name": "r²SCAN, with Löwdin's projections of the states", "program": "our DFT code", "known_error": "In our tests on 61 crystals, our DFT code and VASP agreed within 0.05 eV on a centre and 1 point on a share nine times in ten, but another choice of orbitals often changes a share by 10 to 60% of itself, and typically moves a centre by 0.1 eV, or by 0.3 for an early metal's d and 0.7 for a metal's p."}, "notes": ["Our DFT code projects the states on free atoms' orbitals, made orthogonal by Löwdin's method, and our own script averages over energy, so counts and shares are approximate.", "A shell's centre is the mean energy of the middle 80% of its filled states, over all its element's atoms, and its marks are the means around their 10% and 90% points. Its count includes its share of the bonds, so a formally empty shell has one too.", "Energies are from the Fermi level, and states are counted down to −12 eV, or −17 for Y 4d. A shell may have gaps between its marks, so its centre is a mean and needn't be a level. Weight in a distant band can pull a mark far out, and the centre too.", "Densities of states are of both spins, and are converged to about 5%, except beside narrow peaks and in dips. Those at the Fermi level are averaged over about 0.1 eV, so beside a steep edge they take in its tail.", "The rest of the states lies in shells that aren't named, such as most elements' outer s, or in no orbital, as between the atoms. Most metals' empty p shells aren't projected on, so their neighbours' counts and shares take in part of that weight.", "The d shell of Y is wide enough to take in part of the neighbours' states, so its weight in the filled states and at the Fermi level can be too high.", "The remaining notes are on the crystal's structure and ground state.", "r²SCAN puts the magnetic metals Cr, Fe and Co too low in energy beside many of their compounds, so one that has been made can seem unstable, most of all where that element is among its competing phases.", "r²SCAN can give a metal moments that are too large, or that the real one lacks, and can choose the wrong order."], "values": {"filled_shells": {"Y 4d": {"electrons_per_atom": 2.2, "centre_eV": -1.91, "lower_mark_eV": -3.7, "upper_mark_eV": -0.4}, "Mn 3d": {"electrons_per_atom": 5.6, "centre_eV": -2.54, "lower_mark_eV": -3.5, "upper_mark_eV": -0.9}, "Co 3d": {"electrons_per_atom": 7.9, "centre_eV": -1.79, "lower_mark_eV": -3.2, "upper_mark_eV": -0.7}}, "states_at_the_fermi_level_per_eV_per_atom": 0.5, "mean_states_per_eV_per_atom_in_ranges_from_the_fermi_level": {"−1.5 to 0 eV": 1.28, "−0.3 to 0 eV": 0.69, "0 to 0.3 eV": 0.5, "0 to 1.5 eV": 0.93}, "shares_at_the_fermi_level_percent": {"Y 4d": 37, "Co 3d": 33, "Mn 3d": 8, "the rest": 22}, "states_at_the_fermi_level_per_eV_per_atom_of_its_element": {"Y 4d": 0.46, "Mn 3d": 0.21, "Co 3d": 0.41}}, "structure": {"cell": {"a": 4.026, "b": 5.46, "c": 8.566}, "sites": [["Y", "4i", 0, 0, 0.2945], ["Mn", "2b", 0, 0.5, 0.5], ["Co", "4g", 0, 0.2894, 0]], "relaxed_in": "r²SCAN", "starting_structure": "a calculated one from the Alexandria database"}, "ground_state": {"method": "r²SCAN", "program": "our DFT code", "energy_above_hull_meV_per_atom": 57, "magnetic_order": "antiferromagnetic"}, "notes_on_the_results": {"notes": ["Within 1.5 eV of the Fermi level the density of states, per eV and atom and averaged over about 0.1 eV, is highest (2.39) at the lower end of that range. Within 1.5 eV of the Fermi level it is lowest (0.47) at +0.05 eV."]}, "run_times": {"this_property": ["Our DFT code, r²SCAN single point with density of states (10 atoms, 252 k-points, 1,536-point k-mesh for the density of states, spin-polarised): 71 s on 16 vCPUs (AMD EPYC)."]}}